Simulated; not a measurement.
{"formula": "Y6OsI10", "space_group": "P-1", "property": "effective masses", "method": {"name": "r²SCAN+rVV10 without spin–orbit coupling or phonons, as the bare bands' conductivity masses, averaged over each edge's carriers at 300 K", "program": "The DFT code and BoltzTraP2 26.3.1", "known_error": "We have no test on bands as narrow as its electrons', whose masses depend strongly on the functional, and whose real carriers often hop as small polarons."}, "notes": ["A carrier's mass is the harmonic mean over directions.", "The distance to the next band is the least at one k-point, among the states within 0.1 eV of the edge.", "A density-of-states mass gives the effective density of states at 300 K, and can lie under the conductivity mass where a band isn't parabolic.", "Spin–orbit coupling on its heavy atoms can change the masses markedly.", "Coordinates of k are in the reciprocal axes of the conventional cell."], "caution": "Some of these results are doubtful; see the notes after them.", "structure": {"cell": {"a": 7.632, "b": 9.481, "c": 9.676, "alpha": 107.84, "beta": 97.28, "gamma": 105.02}, "sites": [["Y", "2i", 0.0283, 0.7259, 0.9195], ["Y", "2i", 0.1154, 0.0409, 0.7504], ["Y", "2i", 0.3637, 0.1328, 0.1723], ["Os", "1a", 0, 0, 0], ["I", "2i", 0.0882, 0.3719, 0.8185], ["I", "2i", 0.2034, 0.7301, 0.6438], ["I", "2i", 0.2723, 0.0919, 0.4676], ["I", "2i", 0.3593, 0.4622, 0.2773], ["I", "2i", 0.4479, 0.8105, 0.0917]], "relaxed_in": "r²SCAN+rVV10", "starting_structure": "a calculated one from the Materials Project"}, "values": {"electron_mass_mₑ": 8.1, "electron_masses_by_direction_mₑ": {"at 14° from [10−1]": 5.3, "at 28° from [101]": 7.5, "at 5° from the normal to the ac plane": 19}, "electron_density_of_states_mass_mₑ": 6.9, "effective_density_of_conduction_states_at_300_K_per_cm3": 4.5e+20, "conduction_bottom_at": "near k = (0.11, 0.33, −0.04)", "distance_to_the_next_conduction_band_eV": 0.62, "hole_mass_mₑ": 2.1, "hole_masses_by_direction_mₑ": {"along c": 0.81, "at 24° from [110]": 7.2, "at 9° from [1−10]": 17}, "hole_density_of_states_mass_mₑ": 3.8, "effective_density_of_valence_states_at_300_K_per_cm3": 1.9e+20, "valence_top_at": "zone-boundary point k = (0.5, −0.5, 0)", "distance_to_the_next_valence_band_eV": 0.06}, "ground_state": {"method": "r²SCAN+rVV10", "program": "dft", "energy_above_hull_meV_per_atom": 0, "magnetic_order": "none"}, "notes_on_the_results": {"notes": ["HSE06 puts the conduction bottom at zone-boundary point k = (0, 0.5, 0), so the electrons' masses may differ from these.", "The gap of these bands, 0.28 eV, is well under HSE06's with spin–orbit coupling, 0.66, but HSE06 can overstate the gaps of such compounds, so either may be the nearer.", "The remaining notes are on the crystal's structure and ground state.", "In r²SCAN+rVV10, a gap as narrow as this crystal's is often half the real one, or less."]}, "run_times": {"this_property": ["r²SCAN+rVV10 single point with band energies, 7 runs (17 atoms, 36 k-points): from 13 s (bands at 1 k-point) to 71 s (bands at 320 k-points) on 16 vCPUs (AMD EPYC), summing to 4.7 min.", "BoltzTraP2, band interpolation and Boltzmann transport (17 atoms, 3 bands, 589 irreducible k-points): 19 s on 4 vCPUs (Intel Xeon).", "Together these used 76 vCPU-minutes."]}}